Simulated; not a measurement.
{"formula": "SrFeCuAs2", "space_group": "I-4m2", "property": "relaxed structure and formation energy", "method": {"name": "r²SCAN", "program": "dft", "known_error": "On magnetic metals in our tests, it missed measured formation enthalpies by 0.08 eV per atom and volumes by 2% on average. Its competing phases and elements may have used any of our builds. Put on one zero, their energies agreed within 0.13 meV per atom in nine of ten, but about one magnetic run in fifty ended in another state."}, "notes": ["A learned potential took the relaxation's first steps, and DFT finished it. No distortion of lower symmetry was looked for, except any that an order of spins or orbitals brings, so the crystal may be unstable against one.", "The hull is built from a list of measured and predicted phases of these elements, in the same method. Most of those were relaxed by a learned potential and then loosely by DFT, which in a few left the potential's cell as it was.", "In our tests the cohesive energies of 22 transition metals missed by 0.4 eV per atom on average, and a compound carries its elements' errors in proportion.", "The states at the Fermi level are averaged over about 0.1 eV.", "Our list of phases has no other structure of this formula, so none was compared.", "r²SCAN puts the magnetic metals Cr, Fe and Co too low in energy beside many of their compounds, so one that has been made can seem unstable, most of all where that element is among its competing phases. In our tests, the formation energies of CoSb, Co₂P, Zr₂Co, HfCo₂, FeGe, FeSi and Cr₃Si lay about 0.1 to 0.2 eV per atom above measured ones, but those of Pt's alloys with Cr or Fe (CrPt₃, FePt, FePt₃ and Fe₃Pt) lay about as far below.", "r²SCAN can give a metal moments that are too large, or that the real one lacks, and can choose the wrong order."], "structure": {"cell": {"a": 4.003, "c": 12.407}, "sites": [["Sr", "2a", 0, 0, 0], ["Fe", "2c", 0, 0.5, 0.25], ["Cu", "2d", 0, 0.5, 0.75], ["As", "4e", 0, 0, 0.3612]], "relaxed_in": "r²SCAN", "before_relaxation": {"source": "a calculated one from the Alexandria database", "space_group": "I-4m2", "cell": {"a": 4.071, "c": 11.75}, "sites": [["Sr", "2a", 0, 0, 0], ["Fe", "2c", 0, 0.5, 0.25], ["Cu", "2d", 0, 0.5, 0.75], ["As", "4e", 0, 0, 0.3636]]}}, "values": {"formation_energy_eV_per_atom": -0.644, "energy_above_hull_meV_per_atom": 0, "cohesive_energy_eV_per_atom": 3.86, "band_gap_eV": 0.0, "states_at_fermi_level_per_eV_per_atom": 0.1, "unenhanced_sommerfeld_coefficient_mJ_per_K2_per_mol_of_atoms": 0.23, "density_g_per_cm3": 5.96, "volume_Å3_per_atom": 19.88, "magnetic_order": "antiferromagnetic", "kind_of_order_is_decided_in_this_method": true, "net_moment_μB_per_formula_unit": 0.0, "dimensions_of_bonding": 3, "is_polar": false, "nearest_neighbours_Å": {"Cu–As": 2.43, "Fe–As": 2.43, "Sr–As": 3.31}, "neighbours": {"Sr": "8 As at 3.31 Å [SrAs₈ cube]", "Fe": "4 As at 2.43 Å and 4 Cu at 2.83 Å [FeAs₄ tetrahedron]", "Cu": "4 As at 2.43 Å and 4 Fe at 2.83 Å [CuAs₄ tetrahedron]", "As": "2 Fe at 2.43 Å, 2 Cu at 2.43 Å and 4 Sr at 3.31 Å"}, "shortest_distances_of_other_pairs_Å": {"Sr–Fe": 3.69, "Sr–Cu": 3.69}, "lowest_mixture_of_other_formulas": [{"formula": "SrCu2As2", "space_group": "P4/nmm", "share_of_atoms": 0.5, "formation_energy_eV_per_atom": -0.609, "structure_is_by_analogy": true}, {"formula": "SrFe2As2", "space_group": "I4/mmm", "share_of_atoms": 0.5, "formation_energy_eV_per_atom": -0.642, "structure_is_from": "the Materials Project"}], "energy_above_that_mixture_meV_per_atom": -18}, "notes_on_the_results": {"notes": ["Through its 8 As, Sr shares faces with 4 Sr, edges with 4 Sr, 4 Fe and 4 Cu, and corners with 8 Fe and 8 Cu. Through its 4 As, Fe shares edges with 4 Sr and 4 Cu, and corners with 8 Sr and 4 Fe (Fe–As–Fe 111°). Through its 4 As, Cu shares edges with 4 Sr and 4 Fe, and corners with 8 Sr and 4 Cu (Cu–As–Cu 111°).", "The formation energy is relative to fcc Sr (ferromagnetic in r²SCAN, unlike the real metal; the moments lower that metal by about 8 meV per Sr atom), ferromagnetic bcc Fe, fcc Cu and black As (not its usual form).", "The relaxed crystal is itself among the listed phases, one from our own calculations.", "It has no gap, as the valence and conduction bands overlap, by at least 0.50 eV."]}, "run_times": {"relaxation_and_ground_state": ["The learned potential PET-OMat, first guess at the structure, which DFT may not use (5 atoms): 9 s on 4 vCPUs (AMD EPYC).", "r²SCAN single point, 7 runs: from 9 s (5 atoms, 512 k-points, light settings) to 35 s (10 atoms, 256 k-points, spin-polarised, light settings) on 4 vCPUs (AMD EPYC), summing to 2.3 min.", "r²SCAN single point, 2 runs (10 atoms, spin-polarised): 17 s (288 k-points, light settings) and 19 s (480 k-points) on 16 vCPUs (AMD EPYC).", "r²SCAN relaxation (5 atoms, 400 k-points, spin-polarised, 6 steps): 32 s on 4 vCPUs (AMD EPYC).", "r²SCAN relaxation, 2 runs (spin-polarised, 5 steps): 16 s (5 atoms, 972 k-points) and 21 s (10 atoms, 200 k-points) on 16 vCPUs (AMD EPYC).", "r²SCAN single point with band energies, 4 runs (10 atoms, 480 k-points, spin-polarised): from 20 s (bands at 14 k-points) to 67 s (bands at 638 k-points) on 16 vCPUs (AMD EPYC), summing to 2.4 min.", "Together these used 70 vCPU-minutes."]}}